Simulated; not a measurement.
{"formula": "BS", "space_group": "R-3m", "property": "pair of antisites", "of": {"defect": "B and S on each other's sites", "charge": 0}, "method": {"name": "r²SCAN+rVV10 supercell, relaxed in a fixed cell", "program": "dft", "known_error": "It wasn't checked against measurement; in our tests larger cells changed it by up to 0.52 eV, and may change it by more where the two atoms aren't neighbours or leave their sites."}, "notes": ["Two nearby atoms of unlike elements, from among B and S, were exchanged in a supercell of 72 atoms that repeats every 10.3 Å, and all atoms were relaxed in the fixed cell.", "Only the neutral defect was calculated, though in a crystal with a gap a charged one may cost less.", "The remaining notes are on the crystal's structure and ground state.", "The gap in r²SCAN+rVV10 is typically 20 to 30% too narrow, by our tests."], "caution": "Some of these results are doubtful; see the notes after them.", "structure": {"cell": {"a": 3.05, "c": 20.446}, "sites": [["B", "6c", 0, 0, 0.0415], ["S", "6c", 0, 0, 0.251]], "relaxed_in": "r²SCAN+rVV10", "starting_structure": "a calculated one from the Open Quantum Materials Database"}, "values": {"energy_to_exchange_two_nearby_atoms_eV": 4.79}, "ground_state": {"method": "r²SCAN+rVV10", "program": "dft", "energy_above_hull_meV_per_atom": 0, "magnetic_order": "none"}, "notes_on_the_results": {"notes": ["The pair is B–S (1.95 Å), whose exchange takes 4.79 eV.", "The mean distance to the atoms that were nearest to each site goes from 1.70 to 1.91 Å with S on B's site (1 B) and from 1.95 to 1.71 Å with B on S's site (1 S and 2 B). The distances that shorten by 0.4 Å or more, to under 3.6 Å, are 1 B–B from 3.08 to 2.52 Å, 1 B–B from 3.08 to 2.63 Å, 2 S–S from 3.87 to 3.40 Å, 1 B–S from 3.80 to 3.21 Å and 2 B–S from 3.80 to 3.37 Å. In all, 1 B and 1 S move by 0.6 to 0.7 Å.", "The crystal's gap in r²SCAN+rVV10 is 2.23 eV, and the swap leaves 2.0 empty states in it, about 0.8 eV above the valence band, and 2.0 empty states in it, about 1.7 eV above the valence band.", "A learned potential (PET-OMat) gave DFT its first guess, and found no other low minimum by pushing the atoms around this pair, leaving aside any in which it goes back. The relaxation kept any symmetry that the pair has, which may be all that stops its atoms from going back."]}, "run_times": {"this_property": ["The learned potential PET-OMat, relaxations of a supercell with an antisite pair (72 atoms, 1 defect position): 60 s on 16 vCPUs (AMD EPYC).", "r²SCAN+rVV10 relaxation in a fixed cell, 2 runs (72 atoms, 8 k-points): 18 s (4 steps) and 40 s (12 steps) on 16 vCPUs (AMD EPYC).", "r²SCAN+rVV10 single point, 3 runs (72 atoms): from 18 s (8 k-points, spin-polarised) to 30 s (3×3×3 k-mesh) on 16 vCPUs (AMD EPYC), summing to 71 s.", "r²SCAN+rVV10 single point, 2 runs (4 atoms): 5 s (486 k-points) and 5 s (144 k-points) on 4 vCPUs (AMD EPYC).", "Together these used 51 vCPU-minutes.", "Its runs, timed or not, include those on the perfect crystal."]}}